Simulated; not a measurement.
{"formula": "Bi", "space_group": "R-3m", "property": "relaxed structure and ground state", "method": {"name": "r²SCAN+D4", "program": "dft", "in_general": "The crystal is relaxed with density functional theory in a plane-wave PAW code, using r²SCAN+D4, with spin. That is r²SCAN, a meta-GGA functional, with the D4 correction for dispersion forces. DFT starts from a learned potential's guess (PET-MAD or PET-OMat) where that lies near the starting structure, and from the starting structure too where the guess goes far. A few collinear magnetic orders are tried wherever a moment survives, and the relaxation keeps the starting symmetry unless such an order lowers it. All this is at 0 K, for perfectly ordered crystals, without zero-point energy, spin–orbit coupling or a Hubbard U. D4 adds an attraction between pairs of atoms, whose strength goes by their elements, their numbers of neighbours and their estimated charges, and a term for triples. For many elements the pairs' strength can change abruptly with the number of neighbours, which put steps of up to 40 meV per atom in the energies of their measured crystals as we scaled the cells. Such steps turned up with Be, Na, Mg, K, Ca, Cr, Mn, Fe, Co, Ni, Rb, Sr, Tc, Ru, Pd, In, Sn, Cs, Ba, Eu, Re, Os, Tl and Pb, though seldom with some of them. Smaller ones, of up to about 7 meV per atom, also turned up with some of the other elements, most often Mo and W."}, "structure": {"cell": {"a": 4.521, "c": 12.18}, "sites": [["Bi", "6c", 0, 0, 0.2328]], "relaxed_in": "r²SCAN+D4", "starting_structure": "a measured one from the Crystallography Open Database", "before_relaxation": {"space_group": "R-3m", "cell": {"a": 4.546, "c": 11.862}, "sites": [["Bi", "6c", 0, 0, 0.2339]]}}, "values": {"volume_Å3_per_atom": 35.93, "density_g_per_cm3": 9.66, "formation_energy_eV_per_atom": 0.0, "band_gap_eV": 0.0, "magnetic_order": "none"}, "measured": ["Measured at 298 K: a = 4.546 Å and c = 11.862 Å (Schiferl and Barrett, Journal of Applied Crystallography, 1969; COD 9009658). The relaxed volume is 1.6% larger. In the measured cell, the relaxed fractional coordinates put every atom within 0.02 Å of its measured place."], "notes_on_the_results": {"notes": ["Relaxed Bi: space group R-3m, 2 atoms in the primitive cell, 35.93 Å³ per atom, 9.66 g/cm³", "Neighbours: Bi has 6 Bi (3 at 3.07 and 3 at 3.58 Å) [octahedron, uneven bonds, angles 78 to 95°].", "The strongest bonds, judged by their lengths, form layers, and the shortest contact between those is Bi–Bi at 3.58 Å.", "Formation energy: 0.000 eV per atom, from rhombohedral Bi (space group R-3m).", "Magnetism: no moments survive from a start with parallel spins.", "Band gap (r²SCAN+D4): none, as the valence and conduction bands overlap, by at least 0.33 eV. The density of states at the Fermi level, averaged over about 0.1 eV, is 0.08 per eV per atom."]}, "run_times": {"this_calculation": ["r²SCAN+D4 single point (2 atoms, 5×5×5 k-mesh, spin-polarised): 4 s on 4 vCPUs (AMD EPYC).", "r²SCAN+D4 relaxation (2 atoms, 11×11×11 k-mesh, 9 steps): 31 s on 4 vCPUs (AMD EPYC).", "r²SCAN+D4 relaxation (2 atoms, 15×15×15 k-mesh, 6 steps): 15 s on 16 vCPUs (AMD EPYC).", "r²SCAN+D4 single point with band energies, 4 runs (2 atoms, 9×9×9 k-mesh): from 3 s (bands at 80 k-points) to 14 s (bands at 1,077 k-points) on 4 vCPUs (AMD EPYC), summing to 26 s.", "Together these used 8.1 vCPU-minutes."]}}